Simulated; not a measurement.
{"formula": "Sc2MgIn3", "space_group": "Cmmm", "property": "electric field gradients and quadrupole couplings", "method": {"name": "r²SCAN", "program": "dft", "known_error": "In our tests on 74 crystals, 83 quadrupole couplings of various elements lay typically 10% from the measured ones, and within 25% four times in five, though small ones can be far off."}, "notes": ["The gradients are for atoms at rest. Vzz is the tensor's principal value of largest size. A coupling is the size of eQVzz/h, for the isotope's tabulated quadrupole moment Q (Stone, IAEA, INDC(NDS)-0833, 2021). A site's number counts its element's sites in the structure's order.", "Spin–orbit coupling is left out, which can move the gradients at and beside In. In our tests it moved some heavy elements' by next to nothing, and Bi's in Bi₂Se₃ by over half."], "caution": "Some of these results are doubtful; see the notes after them.", "values": {"sites": {"Sc": {"Vzz_1e21_V_per_m2": 0.38, "asymmetry": 0.19, "isotope": "45Sc", "quadrupole_coupling_size_MHz": 2.03, "highest_NQR_line_MHz": 0.433}, "Mg": {"Vzz_1e21_V_per_m2": 1.05, "asymmetry": 0.82, "isotope": "25Mg", "quadrupole_coupling_size_MHz": 5.03, "highest_NQR_line_MHz": 1.37}, "In1": {"Vzz_1e21_V_per_m2": -17.3, "asymmetry": 0.19, "Vzz_axis": "along a", "isotope": "115In", "quadrupole_coupling_size_MHz": 322, "highest_NQR_line_MHz": 53.5}, "In2": {"Vzz_1e21_V_per_m2": 10.5, "asymmetry": 0.86, "Vzz_axis": "along b", "isotope": "115In", "quadrupole_coupling_size_MHz": 196, "highest_NQR_line_MHz": 30.6}}}, "structure": {"cell": {"a": 4.312, "b": 13.918, "c": 4.442}, "sites": [["Sc", "4i", 0, 0.34, 0], ["Mg", "2c", 0.5, 0, 0.5], ["In", "2a", 0, 0, 0], ["In", "4j", 0, 0.1696, 0.5]], "relaxed_in": "r²SCAN", "starting_structure": "a calculated one from the Alexandria database"}, "ground_state": {"method": "r²SCAN", "program": "dft", "energy_above_hull_meV_per_atom": 39, "magnetic_order": "none"}, "notes_on_the_results": {"notes": ["By Löwdin's projections, In1's p orbital along the axis of Vzz holds 1.12 electrons, and the two across it 0.73 each on average; In2's p orbital along the axis of Vzz holds 0.76 electrons, and the two across it 0.92 each on average. These counts move charge from anions to cations, so they compare only between sites with like neighbours, and to about 0.03 electron. In our tests such counts followed large changes of a gradient, but not always those of about 10%.", "At Sc and Mg, a coarser mesh of k-points may change the gradient by up to a quarter, or by 0.04 × 10²¹ V/m² where it is small.", "Where the asymmetry is near 1, Vzz's sign and axis say little."]}, "run_times": {"this_property": ["r²SCAN single point with electric field gradients (6 atoms, 3,300 k-points): 21 s on 16 vCPUs (AMD EPYC).", "r²SCAN single point with electric field gradients (6 atoms, 1,350 k-points): 30 s on 4 vCPUs (AMD EPYC).", "r²SCAN single point (6 atoms, 672 k-points): 27 s on 4 vCPUs (AMD EPYC).", "Together these used 9.4 vCPU-minutes."]}}